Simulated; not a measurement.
{"material": "amorphous Ge₂₅Si₆Te₄₁Se₂₈", "nominal_atomic_percent": {"Ge": 25.0, "Se": 28.0, "Si": 6.0, "Te": 41.0}, "how_its_cells_were_made": "A learned potential (a NEP) cooled 6 melts of about 100 atoms (starting temperature 1200 K) at 0.7 K/ps, under 0.3 GPa, and another, PET-MAD, annealed them. VASP, in r²SCAN+rVV10 without spin, then relaxed each glass's atoms and volume at 0 K. The melts were cooled under a load, which was chosen to bring six trial glasses near their measured densities. So fast a quench leaves more disorder than a real glass has, and the composition may really crystallise or unmix.", "cell": "Number 4 of 6. One cell's values scatter about the glass's.", "atoms_in_the_cell": {"Ge": 25, "Se": 28, "Si": 6, "Te": 41}, "structure": {"method": "A learned potential's quench, last relaxed in r²SCAN+rVV10 by our DFT code.", "cubic_cell_side_angstrom": 14.833, "positions_angstrom": {"Ge": [[10.57, 7.43, 4.3], [9.95, 0.3, 10.81], [6.69, 2.23, 7.22], [14.64, 4.87, 3.06], [4.67, 8.33, 12.79], [10.9, 9.32, 6.22], [0.26, 1.37, 8.88], [8.29, 13.4, 10.12], [6.33, 1.57, 1.41], [9.2, 6.11, 7.66], [13.17, 1.86, 10.35], [2.59, 13.08, 8.26], [12.65, 11.85, 4.12], [13.93, 12.0, 13.98], [2.98, 2.06, 0.34], [9.79, 12.42, 13.87], [11.61, 3.45, 6.01], [14.39, 11.21, 7.31], [3.77, 7.32, 4.37], [2.68, 10.0, 8.7], [6.81, 7.91, 5.04], [7.82, 13.44, 0.36], [10.68, 4.91, 1.54], [9.53, 2.53, 9.81], [5.76, 0.12, 8.09]], "Se": [[6.14, 14.47, 10.36], [3.44, 0.35, 7.51], [4.64, 12.1, 13.17], [5.54, 5.9, 5.16], [6.31, 13.16, 6.71], [2.91, 10.8, 1.12], [1.61, 3.5, 3.88], [9.4, 6.91, 11.18], [10.33, 8.87, 14.16], [12.49, 11.3, 12.2], [10.6, 4.89, 13.86], [13.94, 9.95, 0.33], [8.05, 8.32, 7.0], [13.03, 7.46, 12.45], [14.78, 1.66, 6.53], [3.2, 6.68, 2.14], [4.7, 3.28, 1.4], [1.32, 3.77, 0.12], [2.38, 9.07, 12.65], [1.17, 12.7, 13.05], [3.19, 1.67, 12.82], [5.02, 9.38, 4.49], [6.39, 12.06, 1.86], [3.81, 11.81, 9.84], [5.79, 8.99, 10.75], [6.29, 0.28, 14.3], [11.98, 14.74, 9.63], [6.03, 9.05, 14.66]], "Si": [[2.65, 11.09, 13.68], [10.85, 6.96, 12.97], [12.45, 9.4, 13.49], [5.06, 11.05, 0.32], [1.19, 2.83, 12.86], [0.68, 3.75, 5.95]], "Te": [[6.17, 4.46, 8.45], [12.1, 7.12, 2.17], [8.58, 12.41, 7.71], [0.28, 13.63, 9.31], [14.6, 12.98, 2.81], [2.46, 2.6, 9.55], [7.34, 3.57, 10.78], [2.26, 5.05, 7.46], [2.51, 11.27, 6.36], [11.71, 11.63, 8.15], [10.27, 8.89, 9.84], [0.21, 9.47, 9.28], [0.7, 7.13, 2.07], [12.06, 13.46, 6.1], [4.58, 5.76, 13.15], [11.74, 7.27, 8.04], [8.33, 8.21, 2.89], [5.91, 0.07, 3.7], [13.02, 13.85, 0.76], [2.61, 14.46, 1.11], [10.65, 11.54, 2.44], [3.1, 14.67, 3.77], [8.64, 2.53, 1.95], [1.1, 4.54, 11.03], [9.55, 5.04, 5.11], [8.44, 11.45, 11.77], [11.73, 3.99, 9.96], [12.06, 1.82, 3.89], [13.03, 3.19, 1.73], [13.49, 9.58, 5.08], [8.94, 10.85, 4.45], [4.3, 7.97, 8.98], [10.32, 0.19, 13.34], [13.95, 1.39, 12.8], [7.26, 5.57, 13.85], [13.54, 5.33, 5.41], [9.22, 1.68, 7.33], [5.75, 2.63, 4.85], [7.41, 5.59, 1.77], [9.29, 14.62, 2.27], [1.81, 7.45, 6.08]]}}, "density": {"method": "The volume that VASP's r²SCAN+rVV10 gave after the learned potential's quench.", "known_error": "It was about 4% under the measured density in 32 chalcogenide glasses and films.", "g_per_cm3": 4.8}, "thermal_conductivity": {"method": "Calculated by the harmonic theory of Allen and Feldman, in r²SCAN+rVV10 without spin, by our plane-wave PAW DFT code. That relaxed the cell's atoms again at its volume, to 0.003 eV/Å, and found its force constants by perturbation theory, at 300 eV and Γ. They were interpolated to 4×4×4 wavevectors, with the long-ranged forces of the Born charges. A mode's diffusivity sums its couplings to the others by the heat flux, and we gave that sum's delta function a Gaussian's standard deviation of 0.34 meV, which is four spacings of the lower half of the modes. The modes have Bose–Einstein statistics, and the structure is frozen at every temperature. Anharmonicity, the long free paths of sound waves, any electrons' heat and a film's interfaces are left out.", "known_error": "It usually reads low, and it failed its check on changes. For about 35 chalcogenide glasses and films at room temperature, it gave a median of about 0.75 of the measured value, and 0.6 to 1.15 for eight in ten. Most bulk selenides read about 0.7, as did Ge₂Sb₂Te₅, the best-measured film, while one laboratory's films and two Te-rich glasses mostly read high. It followed the changes among bulk Ge–Ga–Se glasses, but among like tellurides it did worse than assuming none. Other temperatures are unchecked, and many such glasses soften or crystallise below 600 K.", "at_300_k_w_per_m_k": 0.124, "along_x_y_and_z_at_300_k_w_per_m_k": [0.149, 0.102, 0.121], "by_temperature_w_per_m_k": {"100 K": 0.116, "150 K": 0.121, "200 K": 0.123, "250 K": 0.124, "300 K": 0.124, "400 K": 0.125, "500 K": 0.125, "600 K": 0.125}}, "dielectric_response": {"method": "Perturbation theory in r²SCAN+rVV10 by our DFT code, on one shifted k-point, with the ions' part from the harmonic modes at Γ. One soft mode can dominate that part in a cell.", "known_error": "These weren't checked against measurements, and defect levels in a quenched cell's gap can inflate them. In 99 chalcogenide cells the electronic constant was a median 6% above that of a method in VASP, and the static one 9%. In this cell, the program warned that the k-points may be too few for this response.", "electronic_dielectric_constant": 10.1, "static_dielectric_constant": 15.4, "mean_born_charges_e": {"Ge": 2.06, "Se": -1.48, "Si": 2.33, "Te": -0.58}}, "run_times": ["r²SCAN+rVV10 relaxation, perturbation theory with a field and Allen–Feldman sums in our DFT code (100 atoms): 1,170 s on 16 vCPUs (AMD EPYC)."]}